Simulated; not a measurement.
{"formula": "Y2ScIn", "space_group": "P4/mmm", "property": "orbital make-up of the electronic states", "method": {"name": "r²SCAN, with Löwdin's projections of the states", "program": "our DFT code", "known_error": "In our tests on 61 crystals, our DFT code and VASP agreed within 0.05 eV on a centre and 1 point on a share nine times in ten, but another choice of orbitals often changes a share by 10 to 60% of itself, and typically moves a centre by 0.1 eV, or by 0.3 for an early metal's d and 0.7 for a metal's p."}, "notes": ["Our DFT code projects the states on free atoms' orbitals, made orthogonal by Löwdin's method, and our own script averages over energy, so counts and shares are approximate.", "A shell's centre is the mean energy of the middle 80% of its filled states, over all its element's atoms, and its marks are the means around their 10% and 90% points. Its count includes its share of the bonds, so a formally empty shell has one too.", "Energies are from the Fermi level, and states are counted down to −17 eV. A shell may have gaps between its marks, so its centre is a mean and needn't be a level. Weight in a distant band can pull a mark far out, and the centre too.", "Densities of states are of both spins, and are converged to about 5%, except beside narrow peaks and in dips. Those at the Fermi level are averaged over about 0.1 eV, so beside a steep edge they take in its tail.", "The rest of the states lies in shells that aren't named, such as most elements' outer s, or in no orbital, as between the atoms. Most metals' empty p shells aren't projected on, so their neighbours' counts and shares take in part of that weight.", "The d shells of Y and Sc are wide enough to take in part of the neighbours' states, so their weight in the filled states and at the Fermi level can be too high.", "These states are calculated without spin–orbit coupling, which would split In 5p.", "The remaining notes are on the crystal's structure and ground state.", "r²SCAN can give a metal moments that are too large, or that the real one lacks, and can choose the wrong order."], "caution": "The crystal's structure or ground state is in some doubt; see the notes after the results.", "structure": {"cell": {"a": 4.811, "c": 4.688}, "sites": [["Y", "2e", 0, 0.5, 0.5], ["Sc", "1a", 0, 0, 0], ["In", "1c", 0.5, 0.5, 0]], "relaxed_in": "r²SCAN", "starting_structure": "a calculated one from the Alexandria database"}, "values": {"filled_shells": {"Y 4d": {"electrons_per_atom": 2.1, "centre_eV": -1.26, "lower_mark_eV": -3.7, "upper_mark_eV": -0.3}, "Sc 3d": {"electrons_per_atom": 1.7, "centre_eV": -0.91, "lower_mark_eV": -2.7, "upper_mark_eV": -0.2}, "In 5s": {"electrons_per_atom": 1.2, "centre_eV": -5.74, "lower_mark_eV": -6.4, "upper_mark_eV": -4.1}, "In 5p": {"electrons_per_atom": 2.7, "centre_eV": -1.73, "lower_mark_eV": -3.2, "upper_mark_eV": -0.7}}, "states_at_the_fermi_level_per_eV_per_atom": 0.78, "mean_states_per_eV_per_atom_in_ranges_from_the_fermi_level": {"−1.5 to 0 eV": 1.03, "−0.3 to 0 eV": 0.8, "0 to 0.3 eV": 0.79, "0 to 1.5 eV": 1.09}, "shares_at_the_fermi_level_percent": {"Y 4d": 48, "Sc 3d": 33, "In 5p": 6, "the rest": 13}, "states_at_the_fermi_level_per_eV_per_atom_of_its_element": {"Y 4d": 0.74, "Sc 3d": 1.03, "In 5s": 0.004, "In 5p": 0.18}}, "ground_state": {"method": "r²SCAN", "program": "our DFT code", "energy_above_hull_meV_per_atom": 42, "magnetic_order": "ferromagnetic", "kind_of_order_is_decided_in_this_method": false}, "notes_on_the_results": {"notes": ["Within 1.5 eV of the Fermi level the density of states, per eV and atom and averaged over about 0.1 eV, is highest (1.80) at −1.05 eV. It stays above half of that from −1.33 to −0.83 eV. Within 1.5 eV of the Fermi level it is lowest (0.61) at the lower end of that range.", "The remaining notes are on the crystal's structure and ground state.", "The magnetic order is undecided, since the lowest states are too close to rank with confidence."]}, "run_times": {"this_property": ["Our DFT code, r²SCAN single point with density of states (4 atoms, 8×8×8 k-mesh, 14×14×14 k-mesh for the density of states, spin-polarised): 23 s on 16 vCPUs (AMD EPYC)."]}}